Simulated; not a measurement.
{"formula": "La2Sn", "space_group": "I4/mmm", "property": "relaxed structure and formation energy", "method": {"name": "r²SCAN", "program": "dft", "known_error": "On alloys and other crystals with few anions or none in our tests, it missed measured formation enthalpies by 0.05 eV per atom and volumes by 1.5% on average. Its competing phases and elements may have used any of our builds. Put on one zero, their energies agreed within 0.13 meV per atom in nine of ten, but about one magnetic run in fifty ended in another state."}, "notes": ["A learned potential took the relaxation's first steps, and DFT finished it. No distortion of lower symmetry was looked for, except any that an order of spins or orbitals brings, so the crystal may be unstable against one.", "The values with spin–orbit coupling rest on a further run, with no atom moved and the spins started along c. All the others leave it out.", "The hull is built from a list of measured and predicted phases of these elements, in the same method. Most of those were relaxed by a learned potential and then loosely by DFT, which in a few left the potential's cell as it was.", "The states at the Fermi level are averaged over about 0.1 eV.", "The formation energy is relative to double hcp La and grey Sn.", "r²SCAN puts grey tin, the reference for Sn, about 0.1 eV per atom too far below white tin, the metal (against the real difference in Mehl et al., arXiv:2010.07168). So a metal's formation energy can be about 0.1 eV too high for each Sn atom, as our fit to measured intermetallics also finds, with a wide scatter. That changes its energy above the hull only where elemental Sn is a competing phase.", "r²SCAN can give a metal moments that are too large, or that the real one lacks, and can choose the wrong order."], "caution": "Some of these results are doubtful; see the notes after them.", "structure": {"cell": {"a": 4.313, "c": 10.318}, "sites": [["La", "4e", 0, 0, 0.3495], ["Sn", "2a", 0, 0, 0]], "relaxed_in": "r²SCAN", "before_relaxation": {"source": "a calculated one from the Alexandria database", "space_group": "I4/mmm", "cell": {"a": 4.306, "c": 10.12}, "sites": [["La", "4e", 0, 0, 0.3485], ["Sn", "2a", 0, 0, 0]]}}, "values": {"formation_energy_eV_per_atom": -0.692, "energy_above_hull_meV_per_atom": 47, "cohesive_energy_eV_per_atom": 4.4, "band_gap_eV": 0.0, "states_at_fermi_level_per_eV_per_atom": 0.45, "unenhanced_sommerfeld_coefficient_mJ_per_K2_per_mol_of_atoms": 1.07, "density_g_per_cm3": 6.86, "volume_Å3_per_atom": 31.99, "magnetic_order": "antiferromagnetic", "kind_of_order_is_decided_in_this_method": true, "net_moment_μB_per_formula_unit": 0.0, "formation_energy_with_spin_orbit_eV_per_atom": -0.693, "band_gap_with_spin_orbit_eV": 0.0, "states_at_fermi_level_with_spin_orbit_per_eV_per_atom": 0.45, "dimensions_of_bonding": 3, "is_polar": false, "nearest_neighbours_Å": {"La–La": 3.11, "La–Sn": 3.42}, "neighbours": {"La": "5 La (1 at 3.11 and 4 at 3.68 Å) and 5 Sn (4 at 3.42 and 1 at 3.61 Å)", "Sn": "10 La (8 at 3.42 and 2 at 3.61 Å)"}, "lowest_mixture_of_other_formulas": [{"formula": "La5Sn3", "space_group": "P6_3/mcm", "share_of_atoms": 0.667, "formation_energy_eV_per_atom": -0.832, "structure_is_from": "the Materials Project"}, {"formula": "La3Sn", "space_group": "Pm-3m", "share_of_atoms": 0.333, "formation_energy_eV_per_atom": -0.556, "structure_is_from": "the Materials Project"}], "energy_above_that_mixture_meV_per_atom": 47}, "notes_on_the_results": {"notes": ["Another structure of this formula, one from Alexandria in space group Pnma, lies 46 meV per atom below the crystal. That structure has a formation energy of −0.738 eV per atom and 32.6 Å³ per atom, and is listed with 12 atoms in its primitive cell. On its own mesh of k-points, that structure's gap is zero in r²SCAN.", "In its magnetic order, a distortion strains the crystal by up to 0.4%, which is averaged out in the structure that is given."]}, "run_times": {"relaxation_and_ground_state": ["The learned potential PET-MAD, first guess at the structure, which DFT may not use (3 atoms): 10 s on 4 vCPUs (AMD EPYC).", "r²SCAN single point, 11 runs: from 6 s (3 atoms, 400 k-points, light settings) to 33 s (6 atoms, 256 k-points, spin-polarised, light settings) on 4 vCPUs (Intel Xeon), summing to 2.8 min.", "r²SCAN single point, 5 runs (spin-polarised): from 6 s (6 atoms, 256 k-points, light settings) to 55 s (12 atoms, 128 k-points, light settings) on 16 vCPUs, summing to 1.7 min.", "r²SCAN relaxation (3 atoms, 400 k-points, spin-polarised, 5 steps): 20 s on 4 vCPUs (Intel Xeon).", "r²SCAN relaxation, 3 runs (spin-polarised): from 16 s (3 atoms, 2,304 k-points, 4 steps) to 45 s (3 atoms, 2,025 k-points, 5 steps) on 16 vCPUs, summing to 84 s.", "r²SCAN single point (3 atoms, 400 k-points, spin-polarised, light settings): 30 s on 4 vCPUs (Intel Xeon).", "r²SCAN single point with band energies (6 atoms, 1,152 k-points, bands at 314 k-points, spin-polarised): 2.0 min on 16 vCPUs (AMD EPYC).", "r²SCAN single point with density of states (6 atoms, 98 k-points, 784-point k-mesh for the density of states, spin-polarised): 9 s on 16 vCPUs (AMD EPYC).", "r²SCAN+SOC single point with density of states (6 atoms, 98 k-points, 784-point k-mesh for the density of states): 43 s on 16 vCPUs (AMD EPYC).", "Together these used 1.9 vCPU-hours."]}}